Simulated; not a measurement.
{"formula": "V3Se4", "space_group": "C2/m", "property": "core-level shift in X-ray photoemission", "of": {"line": "V 2p", "reference": "vanadium, in space group 229"}, "method": {"name": "r²SCAN without spin–orbit coupling, with a core electron lifted to the Fermi level on one atom in a supercell of 56 atoms, and the valence electrons relaxed (ΔSCF). Our own script subtracts the reference crystal's result", "program": "VASP 6.6.1", "known_error": "Our only tests on magnets were ten lines of Fe, Co, Ni, NiO, Co₃Sn₂S₂, CuBi₂O₄ and VN (to which r²SCAN gives moments), of which divalent Cu's lay 1.5 eV below the measured one, and the others from 0.7 below to 0.4 above, while in ionic oxides without moments most lines were about 1 eV too high."}, "notes": ["The sites of V are numbered as the structure lists them, and a value without a site is the mean over its atoms.", "A positive shift is a higher binding energy than the reference's. The initial-state part is from the level's depth in the ground state, and the screening part is positive where the hole is screened less well than in the reference. Satellites, vibrations and surfaces are left out.", "The level's depth is from the crystal's own cell, and the screening part from two runs of the supercell with the same settings, with the hole and without. There the hole's atom is a species of its own, and the others may have softer PAW files.", "The reference was calculated at its measured structure.", "The remaining notes are on the crystal's structure and ground state.", "r²SCAN can give a metal moments that are too large, or that the real one lacks, and can choose the wrong order.", "r²SCAN's large moments on V made several metals' volumes over 5% too large in our tests."], "caution": "The crystal's structure or ground state is in some doubt; see the notes after the results.", "structure": {"cell": {"a": 13.303, "b": 3.601, "c": 6.352, "beta": 116.88}, "sites": [["V", "2a", 0, 0, 0], ["V", "4i", 0.2571, 0, 0.2914], ["Se", "4i", 0.1146, 0, 0.4479], ["Se", "4i", 0.3647, 0, 0.0257]], "relaxed_in": "r²SCAN", "starting_structure": "a measured one from the Crystallography Open Database"}, "values": {"binding_energy_from_the_fermi_level_eV": 512.63, "binding_energy_shift_eV": 0.53, "initial_state_part_eV": 0.19, "screening_part_eV": 0.35, "binding_energy_from_the_fermi_level_by_site_eV": {"V1": 512.12, "V2": 512.89}, "binding_energy_shift_by_site_eV": {"V1": 0.02, "V2": 0.79}, "initial_state_part_by_site_eV": {"V1": 0.21, "V2": 0.18}, "screening_part_by_site_eV": {"V1": -0.19, "V2": 0.61}, "counted_from": "the Fermi level", "reference_counted_from": "the Fermi level"}, "ground_state": {"method": "r²SCAN", "program": "our DFT code", "energy_above_hull_meV_per_atom": 0, "magnetic_order": "antiferromagnetic"}, "notes_on_the_results": {"notes": ["The spins were started in the crystal's antiferromagnetic order. The reference, vanadium, is calculated with no moments allowed, so any shift includes what the moments themselves do. The calculated moment on V, if it is real, would split the line into a multiplet. That is left out, since the level is averaged over both spins, so a spectrum's tallest peak may lie elsewhere. The hole changes its atom's valence moment from 2.0 to 3.2 μB at V1 and from 1.9 to 1.3 μB at V2. A real line then has satellites, and this is the energy of its best screened part.", "The remaining notes are on the crystal's structure and ground state.", "Its volume ends 6% larger than in the measured structure from which it began, which is beyond the usual error.", "In its magnetic order, a distortion strains the crystal by up to 1.1% and shifts atoms by up to 0.04 Å, which is averaged out in the structure that is given.", "The ground state's bands, in r²SCAN, touch or overlap only slightly, and that functional can close a real gap."]}, "run_times": {"this_property": ["VASP, r²SCAN ground state with its core levels, 2 runs: 14 s (1 atom, 25×25×25 k-mesh) and 53 min (14 atoms, 336 k-points, spin-polarised) on 16 vCPUs (AMD EPYC).", "VASP, r²SCAN ΔSCF core-level binding energy from a ground state and a core-hole run, 3 runs: from 2.9 min (27 atoms, 4×4×4 k-mesh) to 4.1 h (56 atoms, 36 k-points, spin-polarised) on 16 vCPUs (AMD EPYC), summing to 5.8 h.", "Together these used 108 vCPU-hours.", "Its runs, timed or not, include those on its reference."]}}